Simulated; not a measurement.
{"formula": "BaZn3As3", "space_group": "Pm-3n", "property": "optical response and colour of a metal", "method": {"name": "r²SCAN", "program": "dft", "known_error": "In our tests on 21 metals, its reflectance near 633 nm missed the measured one by 4 percentage points in the median, but by 19 to 28 in copper, TiN and AuAl₂, and in an earlier test by 38 in VN."}, "notes": ["The spectrum is that of independent particles, without local fields or spin–orbit coupling. The free electrons' damping isn't calculated, but taken as 0.1 eV. The transitions between bands are smeared by 0.1 eV, and their lifetimes, which would smooth peaks and dips, are left out.", "A reflectance is a flat surface's at normal incidence, and the colour is that of its mirror reflection in daylight. They and ε are means over polarisations. The film is free-standing and has that mean ε, and the sunlight is AM1.5G. The sphere is far smaller than the wavelength, and a value for a range is a mean over photon energy.", "The lowest plasmon is taken as the first energy at which ε₁ rises through zero with an ε₂ under 2, or under 5 if that zero is sharp. The strongest peak of energy loss can lie far higher. Over 8 eV ε₁ often grazes zero, so the plasmon can be many eV wide, and another zero could have counted. Its energy hasn't been tested against measurement."], "structure": {"cell": {"a": 6.935}, "sites": [["Ba", "2a", 0, 0, 0], ["Zn", "6c", 0.25, 0, 0.5], ["As", "6d", 0.25, 0.5, 0]], "relaxed_in": "r²SCAN", "starting_structure": "a calculated one from the Alexandria database"}, "values": {"unscreened_plasma_energy_of_free_electrons_eV": 3.56, "lowest_plasmon_eV": 12.69, "interband_onset_eV": null, "reflectance_percent": {"450 nm": 39, "550 nm": 29, "633 nm": 25, "650 nm": 24}, "permittivity_at_633_nm": {"ε1": 8.1, "ε2": 2.8}, "interband_ε2": {"0.5 eV": 6.7, "0.75 eV": 15, "1 eV": 11, "1.25 eV": 4.3, "1.5 eV": 2.1, "2 eV": 2.9, "3 eV": 14, "5 eV": 5.7}, "colour_CIELAB": {"L*": 61, "a*": 0, "b*": -13, "C*": 13}, "sunlight_absorbed_by_an_opaque_piece_percent": 63, "daylight_through_a_10_nm_film_percent": 60, "absorption_of_a_small_sphere_in_water_um2_per_um3": {"400 to 700 nm": 5.1, "700 to 1350 nm": 13}, "mean_interband_ε2_from_800_to_2500_nm": 8.7}, "ground_state": {"method": "r²SCAN", "program": "dft", "energy_above_hull_meV_per_atom": 58, "magnetic_order": "none"}, "notes_on_the_results": {"notes": ["The mean ε₁ first rises through zero at 1.40 eV, but with an ε₂ of 3.1 that is too damped to count as a plasmon. With such a loss a zero counts only if its width is under a fifth of its energy, and this one's width is 0.30 eV. The lowest zero that is sharp, or has little loss, is the plasmon at 12.69 eV.", "Up to 8 eV, the mean ε₂ of the transitions between bands has local peaks of 15 at 0.8 eV, 21 at 3.2 eV and 7.1 at 6.0 eV. It is already over 1 at 0.3 eV, the lowest energy that is looked at, so no onset is given. A clear window, in which it stays under 1 just above the plasmon, is looked for only where the plasmon lies under 5 eV.", "Between 0.5 and 5 eV, a small sphere of it in water absorbs with its most prominent peak at 1.30 eV, where its cross-section for each volume is 31 μm² per μm³ and ε is −2.2 + 4.1i. By 5 eV that cross-section has risen further, to 82. The sphere's plasmon needs ε₁ near −3.5 and a small ε₂."]}, "run_times": {"this_property": ["r²SCAN single point with independent-particle optics (14 atoms, 256 k-points, 195 bands, k·p interpolation between the k-points): 2.4 min on 4 vCPUs (Intel Xeon)."]}}